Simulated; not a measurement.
{"film": "amorphous In–Zn oxide (In:Zn = 1:2)", "defect": "one added H", "method": "Plane-wave PAW DFT in VASP 6.6.1, with the potentials In_d, Ga_d_GW, Zn, O and H, at 450 eV, in a periodic amorphous cell of about 72 metal atoms, made self-consistent at the one k-point (¼, ¼, ¼). Each run begins with a rough one in PBEsol, which in a charged cell gives a BRMIX warning, as it starts from neutral atoms. Every run is a single point at a structure that r²SCAN relaxed in our DFT code, in a cell that a learned potential had quenched. A defect's structure is a minimum from a search about one site. It needn't be the lowest there, nor its charge the stable one. The cell has one defect for about 100 O, and a uniform background cancels any charge. Its O are matched to the perfect film's by the least movement, which also names any vacant site, and a distance from the defect is from the nearest of that site and its H. r²SCAN and LAK are meta-GGAs, and HSE06 is a screened hybrid. A quadrupole coupling, as NMR sees it, is C_Q = eQV_zz/h, where V_zz is the largest principal value in size of the electric field gradient at the nucleus, with the atoms at rest and no spin. η is that tensor's asymmetry, from 0 to 1, and near 1 the sign of C_Q means little. Q is 2.85783 for ²H, −25.58 for ¹⁷O, 772 for ¹¹⁵In, 107 for ⁷¹Ga and 122 for ⁶⁷Zn, in mb (Pyykkö, Mol. Phys. 116, 1328, 2018), the last good to 8%. The cores are frozen, so their polarisation is left out. The atoms described are any H, any hydroxyl's O, the nearest metal to any H on metal and, where electrons are trapped, the nearby metal or pair of metals whose spheres gain most s electrons in r²SCAN. Beside an H, those must also match the metals that hold the electrons in our DFT code. If that leaves no O or no metal, the most changed one is added, which is that within 4 Å whose 1s level the defect moves most, up or down. In, Ga and Zn count as bonded to O within 2.65, 2.35 and 2.5 Å, and to H within 2.45, 2.2 and 2.25, and H to O within 1.3.", "film's_making": "The film is modelled by 7 cubic, periodic and stoichiometric cells of 156 atoms, with no surface and no hydrogen of their own. A learned potential cooled each from a melt, at 10 K/ps from 1,900 to 700 K, at no pressure. 1 more of this film's cells was dropped for beginning to crystallise. r²SCAN relaxed the cells to zero pressure, though a cube keeps a shear stress of about 1 GPa, and aged them: it put a vacancy (neutral, and +2) or a proton at each O, or a hydride beside each metal atom, relaxed, undid that and relaxed again, and kept any form that was over 0.04 eV lower with no O–O or metal–metal bond. A wider search can still find lower ones. A sputtered or ALD film isn't made so, and its structure may differ.", "known_errors": "Against PySCF's r²SCAN with all electrons in 11 small molecules, the gradients at In, Ga and Zn were on average 10 to 12% too small with the usual potentials, and 2 to 4% with semicore ones, which free the next s and p shells. With either they were about 4% too small at O, and 3% too large at H. In four cells of amorphous InGaZnO₄, semicore potentials raised In's by 10%, Ga's by 9% and Zn's by 4%. No value here is corrected for that. In five defects' cells with the usual potentials, a cutoff of 600 eV or four k-points moved an element's in r²SCAN by under 1% on average. No larger cell was tried, and no second code has repeated a film.", "lab_check": "Against seven measured couplings of Zn, Ga and O in crystalline oxides and hydroxides, r²SCAN's median miss was 20%, which misses our bar of 15%, LAK's 20% and HSE06's 18%. r²SCAN's were 20 to 26% too small at three Ga, 43% at the one Zn, and up to 17% too large at three O. With semicore potentials, which we tried afterwards, its median miss was 18%. We found none at In or H, or in a film.", "series": "Quadrupole couplings: added H atoms in amorphous In–Zn oxide (In:Zn = 1:2)", "cell": {"name": "cell 2, site 138", "atoms_with_no_defect": "In24 Zn48 O84", "side_Å": 12.53, "film's_density_g/cm³": 6.17}, "charge": "−1", "hydrogen_is": "H on metal", "atoms_within_4_Å_of_the_defect_or_described_below,_by_their_numbers_in_this_cell,_xyz_in_Å": "H 156: 0.00 0.00 0.00; Zn 53: -1.49 0.10 -0.70; In 14: 0.72 -1.72 0.08; O 138: 2.52 -0.45 0.40; O 103: -0.92 1.77 -1.68; O 98: -1.27 -2.16 0.74; Zn 52: 2.20 1.48 -0.08; O 128: 0.81 2.35 1.03; Zn 55: -0.92 2.63 0.07; Zn 29: 0.60 1.09 2.54; O 123: -2.51 1.45 0.36; O 126: -1.26 0.61 2.79; O 117: 0.46 -2.33 -2.06; Zn 42: -2.03 -1.16 2.19; O 132: -2.41 -0.64 -2.17; O 129: 0.95 -1.88 2.90; O 139: 2.38 2.11 -1.95; O 133: 1.76 -3.46 0.43; In 9: 0.46 2.63 -2.88; Zn 60: -1.25 -2.12 -3.07", "about_this_form": ["This form is a minimum in r²SCAN, but not in HSE06. Relaxing it in HSE06 in our DFT code led to another structure, with a move of 0.6 Å. All values here, HSE06's included, are at r²SCAN's structure.", "This form came from a search for H on metal, which usually isn't the lowest at this charge: in r²SCAN a hydroxyl beside a metal–metal bond is often lower."], "nuclei": [{"nucleus": "²H of atom 156", "is": "an H on metal", "neighbours_(and_how_many_O_each_metal_has)": "Zn at 1.65 Å (3 O), In at 1.86 Å (4 O); nearest O at 2.59 and 2.60 Å", "C_Q_MHz": {"r²SCAN": 0.054, "LAK": 0.055, "HSE06": 0.055}, "η": {"r²SCAN": 0.64, "LAK": 0.65, "HSE06": 0.63}}, {"nucleus": "¹⁷O of atom 138", "is": "the most changed O within 4 Å", "neighbours_(and_how_many_O_each_metal_has)": "Zn at 1.93 Å (4 O), Zn at 2.00 Å (4 O), Zn at 2.17 Å (4 O), In at 2.23 Å (4 O)", "from_the_defect_Å": 2.59, "in_the_perfect_film": "Zn at 1.90 Å (4 O), Zn at 1.93 Å (4 O), In at 2.03 Å (4 O)", "moved_from_there_Å": 0.48, "in_the_perfect_film_in_r²SCAN": {"C_Q_MHz": 4.17, "η": 0.78}, "C_Q_MHz": {"r²SCAN": 1.07, "LAK": 1.05, "HSE06": 1.12}, "η": {"r²SCAN": 0.5, "LAK": 0.28, "HSE06": 0.69}}, {"nucleus": "⁶⁷Zn of atom 53", "is": "the nearest metal to an H on metal", "neighbours": "O at 1.88, 2.00 and 2.01 Å; H at 1.65 Å; nearest metal Zn at 2.70 Å", "from_the_defect_Å": 1.65, "in_the_perfect_film": "O at 1.90, 1.94, 1.98 and 1.98 Å; nearest metal Zn at 2.78 Å", "moved_from_there_Å": 0.22, "in_the_perfect_film_in_r²SCAN": {"C_Q_MHz": 17.9, "η": 0.12}, "C_Q_MHz": {"r²SCAN": -19.8, "LAK": -20.1, "HSE06": -20.5}, "η": {"r²SCAN": 0.5, "LAK": 0.54, "HSE06": 0.52}}], "other_atoms_within_4_Å": {"columns": "the atom (and its neighbours), its distance from the defect in Å, C_Q in MHz in the perfect film in r²SCAN, the same here in r²SCAN, LAK and HSE06, and η here in r²SCAN", "rows": ["In 14 (4 O and 1 H, was 4 O) 1.86 216 305 303 321 0.92", "O 103 (InZn2) 2.60 -3.35 3.33 3.07 3.55 0.30", "O 98 (InZn2) 2.62 4.78 4.01 3.76 4.21 0.95", "Zn 52 (4 O) 2.65 16.4 16.6 17.0 17.0 0.11", "O 128 (Zn4) 2.69 2.39 2.16 2.09 2.19 0.29", "Zn 55 (4 O) 2.79 30.2 -18.0 -18.4 -18.8 0.83", "Zn 29 (3 O) 2.83 48.0 47.3 48.4 47.7 0.28", "O 123 (In2Zn2) 2.92 1.96 1.76 1.57 1.96 0.50", "O 126 (In2Zn2) 3.13 -3.01 -3.07 -2.98 -3.09 0.64", "O 117 (InZn3) 3.15 3.10 3.29 3.11 3.40 0.39", "Zn 42 (4 O) 3.20 -20.8 -19.5 -20.0 -20.6 0.75", "O 132 (In2Zn2) 3.30 2.27 2.80 2.68 2.92 0.55", "O 129 (InZn2) 3.59 2.40 -1.86 -1.70 -2.05 0.96", "O 139 (In2Zn2) 3.72 2.84 2.47 2.18 2.71 0.41", "O 133 (InZn3) 3.91 -1.20 -1.59 -1.47 -1.75 0.89", "In 9 (5 O) 3.93 -71 -140 -138 -147 0.91", "Zn 60 (4 O) 3.94 23.5 25.7 26.2 26.4 0.74"]}, "run_times": ["r²SCAN ground state, with core levels and field gradients, in VASP, 2 runs (156 to 157 atoms): 343 to 508 s each on 16 vCPUs (AMD EPYC).", "LAK ground state, with core levels and field gradients, in VASP (157 atoms): 524 s on 16 vCPUs (Intel Xeon).", "HSE06 ground state, with core levels and field gradients, in VASP (157 atoms): 2,416 s on 16 vCPUs (Intel Xeon)."]}